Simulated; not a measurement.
{"molecule": "PtO", "what": "The cross section and rate for the ionisation of platinum monoxide by electrons, with its polarisability, in the gas", "formula": "OPt", "about": "Each species is calculated as one molecule in vacuum, in its lowest form found. Molecules are chosen to fill series, and some have never been made.", "series": ["The ions of MO, in the gas", "The ions of PtOₙ, in the gas", "The ions of PtOFₙ, in the gas", "The ions of PtOClₙ, in the gas", "The ions of PtOBrₙ, in the gas", "The ions of PtO(OH)ₙ, in the gas"], "method": {"structure": "The lowest form found of the neutral, a triplet, from starts that the learned potential OrbMol-v2 proposed. It was relaxed in ωB97X-D3(BJ), in PySCF.", "cross_section": "The binary-encounter-Bethe (BEB) model of Kim and Rudd (Phys. Rev. A 50, 3954), a formula with no fitted constant, on the binding and kinetic energies of Hartree–Fock orbitals from PySCF 2.15.1. Those are in def2-TZVP. The level with the largest share (99%) of the orbital that ωB97X-D3(BJ)'s ion lacks is moved to ωB97M-V's vertical ionisation energy, as is any that lies above that, and the others keep Hartree–Fock's energies, which are often too deep. The rates depend strongly on those levels, so they're rougher than the peak. It's the total over all the ions that a collision gives, but leaves out excitation followed by autoionisation. Orbitals of like energies are listed together. Atoms beyond Ne have that basis uncontracted, and SBKJC core potentials, after Huo and Kim (Chem. Phys. Lett. 319, 576). Ionisation from those cores is left out.", "on_G₀W₀'s_levels": "The same sum, on ωB97X-D3(BJ)'s orbitals in that basis, with their binding energies from PySCF's G₀W₀ (density-fitted, by analytic continuation), and with no level moved. Each estimates a band of the photoelectron spectrum, without spin–orbit coupling, though beyond about 20 eV a real band often breaks up into satellites. Levels that DFT puts deeper than 40 eV only keep DFT's energies, and are marked so. A level's make-up is Löwdin's, in the free atoms' orbitals. Each spin has levels of its own, which only roughly stand for the ion's multiplets.", "dipole_and_polarisability": "ωB97M-V without its VV10 term, in PySCF, with all electrons in x2c-TZVPPall and diffuse functions. The polarisability is the electronic part alone, from the dipole in small static fields."}, "checks_against_measurements": ["On 1 measured peak cross section of a transition metal's compound, BEB on Hartree–Fock's levels is off by 0.30 Å² (2.0%), but that is too few to judge. BEB on G₀W₀'s levels is off by 9.7%.", "The rates, and the cross sections away from the peak, aren't checked.", "On 23 measured first photoelectron bands of transition metals' compounds (mostly closed shells), G₀W₀ is off by a mean of 0.25 eV (2.6%) and at most 0.7 eV, which passes the limit of 5% that was set beforehand. Their deeper levels aren't checked.", "On 16 measured polarisabilities (of hydrides, halides, three metallocenes and OsO4), ωB97M-V is off by a mean of 0.31 Å³ (3.6%), which passes the limit of 6% that was set beforehand, as do its trends. It had no case like this one, so this counts as unchecked."], "vertical_ionisation_energy_eV": {"ωB97M-V": 9.63, "PBE0-D3(BJ)": 9.79, "r²SCAN-D4": 10.06, "B2GP-PLYP-D3(BJ)": 10.11, "CCSD(T)": 9.93}, "Hartree–Fock_orbitals_[binding_eV,kinetic_eV,electrons]": [[9.1, 36.6, 1, "moved to the ionisation energy"], [9.9, 48.3, 1], [11.5, 63.0, 2], [12.2, 71.9, 1], [12.4, 57.3, 1], [12.4, 64.5, 2], [12.5, 73.3, 1], [12.7, 52.0, 1], [15.7, 65.3, 1], [17.7, 64.8, 2], [18.7, 64.8, 1], [31.7, 78.0, 1], [37.0, 85.4, 1], [70.2, 63.8, 3], [72.1, 63.7, 2], [73.8, 63.6, 1], [121.4, 49.0, 2], [560.8, 794.6, 2]], "BEB_cross_section_Å²": {"10 eV": 0.0275, "12 eV": 0.297, "15 eV": 1.22, "20 eV": 2.76, "30 eV": 4.88, "50 eV": 6.65, "70 eV": 7.11, "100 eV": 7.09, "200 eV": 5.94, "500 eV": 3.66, "1000 eV": 2.27}, "its_peak": {"eV": 82, "Å²": 7.17}, "BEB_rate_coefficient_for_Maxwellian_electrons_m³_per_s": {"kT = 2 eV": {"value": 1.9e-16, "with_the_methods'_highest_and_lowest_ionisation_energies": [1.7e-16, 1.9e-16]}, "kT = 3 eV": {"value": 1.6e-15, "with_the_methods'_highest_and_lowest_ionisation_energies": [1.4e-15, 1.6e-15]}, "kT = 5 eV": {"value": 9.9e-15, "with_the_methods'_highest_and_lowest_ionisation_energies": [9.5e-15, 9.9e-15]}, "kT = 10 eV": {"value": 5e-14, "with_the_methods'_highest_and_lowest_ionisation_energies": [4.9e-14, 5e-14]}}, "on_G₀W₀'s_levels": {"G₀W₀_levels_[binding_eV,kinetic_eV,electrons,make-up]": [[9.4, 38.1, 1, "49% Pt 6s, 33% Pt 5d"], [9.8, 40.9, 1, "45% Pt 6s, 37% Pt 5d"], [10.3, 62.8, 2, "100% Pt 5d"], [10.6, 72.6, 2, "60% Pt 5d, 39% O 2p"], [11.0, 63.5, 2, "100% Pt 5d"], [12.7, 55.7, 2, "51% Pt 5d, 48% O 2p"], [14.5, 67.3, 1, "58% O 2p, 32% Pt 5d"], [15.0, 61.2, 2, "60% O 2p, 39% Pt 5d"], [15.5, 68.4, 1, "61% O 2p, 31% Pt 5d"], [28.2, 80.8, 1, "85% O 2s"], [30.5, 84.7, 1, "87% O 2s"], [63.8, 64.6, 4, "100% Pt 5p", "DFT's"], [64.6, 64.1, 1, "98% Pt 5p", "DFT's"], [65.9, 64.0, 1, "98% Pt 5p", "DFT's"], [110.1, 50.2, 2, "99% Pt 5s", "DFT's"], [524.9, 794.0, 2, "100% O 1s", "DFT's"]], "BEB_cross_section_Å²": {"10 eV": 0.0553, "12 eV": 0.622, "15 eV": 1.76, "20 eV": 3.65, "30 eV": 6.0, "50 eV": 7.87, "70 eV": 8.31, "100 eV": 8.21, "200 eV": 6.77, "500 eV": 4.14, "1000 eV": 2.55}, "its_peak": {"eV": 78, "Å²": 8.34}, "BEB_rate_coefficient_for_Maxwellian_electrons_m³_per_s": {"kT = 2 eV": 3e-16, "kT = 3 eV": 2.3e-15, "kT = 5 eV": 1.3e-14, "kT = 10 eV": 6.3e-14}, "agreement": "Its first level, at 9.39 eV, is 2% below ωB97M-V's vertical ionisation energy without its spin–orbit shift. Its peak is 16% above that on Hartree–Fock's levels, and its rate at kT = 3 eV is 47% above theirs."}, "in_ωB97M-V": {"dipole_moment_D": 3.12, "mean_polarisability_Å³": 6.37}, "atoms_in_ωB97X-D3(BJ)_Å": "Pt 0.000 0.000 0.000; O -0.880 -1.440 -0.348", "run_times": ["ωB97X-D3(BJ) relaxations of a neutral species, with its vibrations, and its single points in four functionals and with spin–orbit coupling, and its ions at that structure, its Hartree–Fock orbitals and its dipole in small fields, in PySCF (2 atoms): 441 s on 4 vCPUs (AMD EPYC).", "ωB97X-D3(BJ) single points of a neutral and its cation, with the neutral's Hartree–Fock orbitals and G0W0 levels, in PySCF (2 atoms): 14 s on 4 vCPUs (AMD EPYC)."]}